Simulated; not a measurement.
{"reaction": "TaCl(OiPr)4 → Ta(OiPr)4 + Cl", "what": "Loss of Cl from chlorotetraisopropoxotantalum as a radical, in the gas", "ligands": {"OiPr": "isopropoxo"}, "about": "Each species is calculated as one uncharged molecule in vacuum, in its lowest form found, whatever its form in a real solid, liquid or vapour. Molecules are chosen to fill series, and some have never been made.", "series": ["Loss of Cl from TaClZ4 as a radical, in the gas", "Loss of Cl from TaClₙ(OiPr)₅₋ₙ as a radical, in the gas"], "method": {"program": "The DFT code, in Gaussian basis sets, with all electrons and scalar relativity (X2C).", "structures": "Shapes, conformers and spins were searched with the learned potential OrbMol-v2. The lowest few of each spin were then relaxed in PBE0-D3(BJ), which also gave the harmonic vibrations. That used x2c-TZVPPall on C and H, and the energies' basis on other atoms.", "energies": "Single points on those structures, each with a search for lower electronic states, in x2c-TZVPPall (quadruple zeta from K on) with added diffuse functions, and with no counterpoise correction. Open shells are unrestricted, and so is a singlet where that lowers it. Each species has the spin that is lowest in ωB97M-V, which is the main method. ωB97M(2) is a double hybrid. Its second-order term can fail badly for a partly filled d shell, above all in the first row.", "thermal_terms": "An ideal gas at 1 bar, of rigid rotors with PBE0-D3(BJ)'s unscaled harmonic vibrations. The entropy of modes under about 100 cm⁻¹ is damped by Grimme's formula. Only one conformer counts, so entropies and free energies of floppy molecules are rough. All the methods share these terms, and the spin–orbit shift.", "charges_and_bond_orders": "Intrinsic charges and spin populations come from the DFT code's own form of intrinsic atomic orbitals, and bond orders are Wiberg–Mayer indices in similar orbitals.", "spin_orbit_coupling": "Its shift is that of self-consistent two-component PBE0, in a triple-zeta basis with spin–orbit core potentials on heavy atoms. A light degenerate radical has its first-order lowering instead, and a free F, Cl or Br atom has its hydride's shift plus that lowering (an atom's from the DFT code's built-in PBE atom)."}, "check_against_measurements": "On 30 measured transition metals' bond enthalpies (nearly all to F, Cl or methyl, and none of them to Zr or Hf), ωB97M-V is off by a mean of 18 kJ/mol (4.8%), and passes the marks that were set beforehand. Its changes between like molecules are 23% off, and 47 of the 49 clear ones have the right sign. The other methods' mean errors are PBE0-D3(BJ) 3.7%, r²SCAN-D4 6.2%, ωB97M(2) 5.3%, CCSD(T) 3.8% on 25. CCSD(T)'s leaves out 1 case with a free Cu atom or opposed spins, withheld by a rule made after this check showed that such values can be far off.", "check_of_the_search": "Of 139 random reactions that were searched again, with 2.5 times the effort and other random starts, 0 of 263 species and 2 of 32 saddles came out over 4 kJ/mol lower. The largest fall in a barrier was 41 kJ/mol (13%). The reaction enthalpies moved by a mean of 0.1 kJ/mol (0.04%). That leaves out 1 whose repeat hadn't ended.", "products_less_reactants": {"enthalpy_at_298_K_kJ_per_mol": {"ωB97M-V": 457.9, "PBE0-D3(BJ)": 455.4, "r²SCAN-D4": 462.0, "ωB97M(2)": 465.4}, "agreement": "The 4 values agree on its sign. They span 10 kJ/mol, or 2% of ωB97M-V's.", "its_parts_kJ_per_mol": {"ωB97M-V electronic energy": 465.9, "spin–orbit shift": -4.3, "PBE0-D3(BJ) zero-point energy": -5.2, "heating to 298 K": 1.5}, "PBE0-D3(BJ)_entropy_at_298_K_J_per_mol_K": 138, "ωB97M-V_Gibbs_energy_at_1_bar_kJ_per_mol": {"298 K": 417, "500 K": 388, "700 K": 360}, "D3(BJ)_dispersion's_part_of_PBE0's_value_kJ_per_mol": 6.2}, "the_broken_bond_in_PBE0-D3(BJ)": {"ligand": "Cl", "distances_Å": {"Ta–Cl": 2.446}, "bond_order": 0.64, "relaxed_force_constant_N_per_m": 135, "ligand's_intrinsic_charge_e": -0.52, "ligand's_Bader_charge_e": -0.69, "electronic_energy_to_part_the_unrelaxed_fragments_kJ_per_mol": 548, "their_relaxation_afterwards_kJ_per_mol": {"the rest": -84, "the ligand": 0}}, "ceilings_on_the_rate": {"method": "A rough ceiling, as no path was searched: the equilibrium constant, times the rate at which the two products would rejoin if every collision of hard spheres 5 Å across did so, and at most kT/h. A barrier to rejoining, a change of spin or the need to line up makes the real rate lower, perhaps by powers of ten. It's the forward rate alone, in the high-pressure limit, so a small molecule at a reactor's pressure can be far slower, and a surface far faster. The rates aren't checked against measurements, and an error of 10 kJ/mol changes one 8-fold at 300 °C. The methods share their entropies, whose error can be tenfold too, and isn't in the spread.", "200 °C": {"log10_of_the_rate_per_s": {"ωB97M-V": -33.4, "PBE0-D3(BJ)": -33.2, "r²SCAN-D4": -33.9, "ωB97M(2)": -34.3}, "spread_across_methods_in_powers_of_ten": 1.1, "in_ωB97M-V": {"set_by": "the products' parting", "ΔH_kJ_per_mol": 458, "log10_of_the_prefactor_of_exp(−ΔH/RT)_per_s": 17.1}}, "300 °C": {"log10_of_the_rate_per_s": {"ωB97M-V": -24.7, "PBE0-D3(BJ)": -24.4, "r²SCAN-D4": -25.0, "ωB97M(2)": -25.3}, "spread_across_methods_in_powers_of_ten": 0.9, "in_ωB97M-V": {"set_by": "the products' parting", "ΔH_kJ_per_mol": 458, "log10_of_the_prefactor_of_exp(−ΔH/RT)_per_s": 17.1}}, "400 °C": {"log10_of_the_rate_per_s": {"ωB97M-V": -18.5, "PBE0-D3(BJ)": -18.3, "r²SCAN-D4": -18.8, "ωB97M(2)": -19.1}, "spread_across_methods_in_powers_of_ten": 0.8, "in_ωB97M-V": {"set_by": "the products' parting", "ΔH_kJ_per_mol": 458, "log10_of_the_prefactor_of_exp(−ΔH/RT)_per_s": 17.0}}}, "species": [{"species": "TaCl(OiPr)4", "name": "chlorotetraisopropoxotantalum", "formula": "C12H28ClO4Ta", "spin": "singlet", "starts_relaxed": {"by the learned potential": 48, "by DFT, until clearly higher": 3}, "in_PBE0-D3(BJ)": {"bonds_to_the_centre": [{"ligand": "Cl", "count": 1, "distances_Å": {"Ta–Cl": 2.446}, "bond_order": 0.64, "relaxed_force_constant_N_per_m": 135, "ligand's_intrinsic_charge_e": -0.52}, {"ligand": "OiPr", "count": 2, "distances_Å": {"Ta–O": 1.867}, "bond_order": 1.02, "relaxed_force_constant_N_per_m": 404, "ligand's_intrinsic_charge_e": -0.31}, {"ligand": "OiPr", "count": 2, "distances_Å": {"Ta–O": 1.881}, "bond_order": 0.99, "relaxed_force_constant_N_per_m": 365, "ligand's_intrinsic_charge_e": -0.32}], "angles_degrees": {"Cl–Ta–O": [85, 87, 175], "O–Ta–O": [89, 96, 117, 120, 122]}, "centre's_charge_e": {"intrinsic": 1.75, "Bader": 2.96}, "dipole_moment_D": 1.53, "highest_filled_level_eV": -7.86, "orbital_gap_eV": 7.11, "zero_point_energy_kJ_per_mol": 1034.5, "entropy_at_298_K_J_per_mol_K": 745, "strongest_harmonic_infrared_bands_[cm⁻¹,km/mol]": [[1040, 988], [1154, 609], [1167, 352], [1192, 279], [3135, 302]], "atoms_Å": "Ta 0.000 0.000 0.000; Cl -2.096 1.178 0.450; C 1.756 3.341 1.809; C 0.727 2.957 0.768; C 0.862 3.750 -0.514; O 0.871 1.581 0.478; H 1.637 2.733 2.707; H 2.765 3.192 1.421; H 1.641 4.390 2.086; H -0.282 3.098 1.172; H 0.099 3.443 -1.231; H 1.847 3.591 -0.958; H 0.737 4.817 -0.318; C -1.459 -2.851 2.729; C -1.319 -1.363 2.498; C -0.766 -0.628 3.700; O -0.463 -1.156 1.391; H -0.491 -3.291 2.980; H -2.151 -3.044 3.550; H -1.840 -3.344 1.834; H -2.292 -0.934 2.234; H -0.690 0.440 3.489; H 0.226 -1.008 3.955; H -1.421 -0.762 4.562; C -2.640 -1.348 -2.509; C -1.813 -0.082 -2.573; C -1.341 0.241 -3.974; O -0.682 -0.222 -1.739; H -2.055 -2.203 -2.856; H -2.964 -1.536 -1.484; H -3.528 -1.256 -3.137; H -2.405 0.751 -2.180; H -0.731 1.145 -3.975; H -2.195 0.402 -4.635; H -0.743 -0.580 -4.375; C 2.733 -2.833 -1.323; C 2.270 -1.421 -1.617; C 3.419 -0.485 -1.931; O 1.555 -0.928 -0.513; H 1.882 -3.473 -1.087; H 3.414 -2.837 -0.470; H 3.254 -3.253 -2.186; H 1.576 -1.437 -2.469; H 4.109 -0.438 -1.086; H 3.968 -0.832 -2.808; H 3.050 0.522 -2.130"}}, {"species": "Ta(OiPr)4", "name": "tetraisopropoxotantalum", "formula": "C12H28O4Ta", "spin": "doublet", "⟨S²⟩_in_ωB97M-V": 0.752, "starts_relaxed": {"by the learned potential": 48, "by DFT, until clearly higher": 2}, "in_PBE0-D3(BJ)": {"bonds_to_the_centre": [{"ligand": "OiPr", "count": 4, "distances_Å": {"Ta–O": 1.893}, "bond_order": 0.96, "relaxed_force_constant_N_per_m": 362, "ligand's_intrinsic_charge_e": -0.36}], "angles_degrees": {"O–Ta–O": [95, 96, 144]}, "centre's_charge_e": {"intrinsic": 1.43, "Bader": 2.5}, "centre's_intrinsic_spin_population": 0.95, "dipole_moment_D": 1.25, "highest_filled_level_eV": -4.37, "orbital_gap_eV": 3.44, "zero_point_energy_kJ_per_mol": 1029.3, "entropy_at_298_K_J_per_mol_K": 718, "strongest_harmonic_infrared_bands_[cm⁻¹,km/mol]": [[1028, 373], [1179, 639], [1193, 402], [1200, 343], [3128, 295]], "atoms_Å": "Ta 0.000 0.000 0.000; C 3.972 0.922 -0.528; C 2.657 1.291 -1.184; C 2.485 0.628 -2.538; O 1.600 0.956 -0.328; H 4.816 1.235 -1.146; H 4.060 1.402 0.448; H 4.029 -0.159 -0.384; H 2.625 2.380 -1.324; H 1.528 0.906 -2.982; H 2.513 -0.460 -2.432; H 3.283 0.928 -3.220; C -2.676 -1.721 -2.191; C -1.427 -2.323 -1.576; C -0.316 -2.492 -2.595; O -0.999 -1.528 -0.503; H -2.455 -0.732 -2.597; H -3.055 -2.356 -2.995; H -3.456 -1.613 -1.436; H -1.674 -3.309 -1.162; H -0.063 -1.528 -3.045; H -0.624 -3.171 -3.393; H 0.580 -2.898 -2.123; C -2.133 2.974 0.419; C -1.608 2.554 -0.941; C -0.530 3.492 -1.450; O -1.121 1.241 -0.897; H -1.316 3.005 1.145; H -2.586 3.966 0.370; H -2.883 2.266 0.775; H -2.444 2.558 -1.654; H 0.311 3.510 -0.753; H -0.918 4.508 -1.554; H -0.163 3.161 -2.422; C -0.353 0.516 3.622; C 0.762 -0.339 3.049; C 2.117 0.329 3.175; O 0.504 -0.648 1.706; H -1.318 0.023 3.495; H -0.390 1.482 3.112; H -0.193 0.697 4.687; H 0.785 -1.292 3.593; H 2.361 0.514 4.223; H 2.895 -0.301 2.742; H 2.118 1.283 2.642"}}, {"species": "Cl", "name": "chlorine atom", "formula": "Cl", "smiles": "[Cl]", "spin": "doublet", "⟨S²⟩_in_ωB97M-V": 0.752}], "run_times": ["search over shapes, conformers and spins, with the learned potential OrbMol-v2, 2 runs (45 to 46 atoms): 948 to 1,081 s each on 4 vCPUs (AMD EPYC).", "PBE0-D3(BJ) relaxations and vibrations, in the DFT code, 2 runs (45 to 46 atoms): 1,670 to 1,868 s each on 32 vCPUs (AMD EPYC).", "single points in four functionals, with PBE0's charges and bond orders, in the DFT code, 2 runs (45 to 46 atoms): 310 to 483 s each on 32 vCPUs (AMD EPYC).", "PBE0-D3(BJ) relaxations and vibrations, in the DFT code (1 atoms): 5 s on 4 vCPUs (Intel Xeon).", "single points in four functionals, with PBE0's charges and bond orders, in the DFT code (1 atoms): 7 s on 4 vCPUs (Intel Xeon).", "PBE0 single points without and with spin–orbit coupling, in the DFT code, 2 runs (45 to 46 atoms): 70 to 254 s each on 16 vCPUs (AMD EPYC).", "PBE0 single points without and with spin–orbit coupling, in the DFT code (2 atoms): 3 s on 4 vCPUs (AMD EPYC).", "PBE0-D3(BJ) single points of the two unrelaxed fragments, in the DFT code (45 atoms): 44 s on 16 vCPUs (AMD EPYC)."]}